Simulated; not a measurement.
{"formula": "Cr2GaC", "space_group": "P6_3/mmc", "property": "relaxed structure and ground state", "method": {"name": "PBEsol", "program": "dft", "in_general": "The crystal is relaxed with density functional theory in a plane-wave PAW code, using PBEsol, a GGA functional, with spin. DFT starts from a learned potential's guess (PET-MAD or PET-OMat) where that lies near the starting structure, and from the starting structure too where the guess goes far. A few collinear magnetic orders are tried wherever a moment survives, and the relaxation keeps the starting symmetry unless such an order lowers it. All this is at 0 K, for perfectly ordered crystals, without zero-point energy, spin–orbit coupling, a Hubbard U or long-range dispersion forces."}, "values": {"volume_Å3_per_atom": 10.76, "density_g_per_cm3": 7.17, "formation_energy_eV_per_atom": -0.205, "band_gap_eV": 0.0, "magnetic_order": "antiferromagnetic", "net_spin_moment_μB_per_formula_unit": 0.0, "largest_atomic_spin_moment_μB": 0.26}, "structure": {"cell": {"a": 2.833, "c": 12.381}, "sites": [["Cr", "4f", "1/3", "2/3", 0.585], ["Ga", "2c", "1/3", "2/3", 0.25], ["C", "2a", 0, 0, 0]], "relaxed_in": "PBEsol", "starting_structure": "a calculated one from the Materials Project", "before_relaxation": {"space_group": "P6_3/mmc", "cell": {"a": 2.843, "c": 12.421}, "sites": [["Cr", "4f", "1/3", "2/3", 0.5855], ["Ga", "2c", "1/3", "2/3", 0.25], ["C", "2a", 0, 0, 0]]}}, "notes_on_the_results": {"notes": ["Relaxed Cr₂GaC: space group P6_3/mmc, 8 atoms in the primitive cell, 10.76 Å³ per atom, 7.17 g/cm³", "Neighbours: Cr has 3 C at 1.95 Å, 3 Ga at 2.62 Å and 9 Cr (3 at 2.67 and 6 at 2.83 Å). Ga has 6 Cr at 2.62 Å and 6 Ga at 2.83 Å [anticuboctahedron]. C has 6 Cr at 1.95 Å [CCr₆ octahedron, angles 87 to 93°].", "Formation energy: −0.205 eV per atom, from bcc Cr (space group Im-3m), α-Ga (space group Cmce) and graphite (space group P6_3/mmc).", "Magnetism: undecided, since the lowest states are too close to rank with confidence. The results here are for one of them, which is antiferromagnetic, with no net moment. Spins are opposed in 2/3 of the Cr–Cr pairs at 2.67 Å and in 2/3 at 2.83 Å. The spins form alternating (110) layers, 1.4 Å apart. The moments within atomic spheres, whose radii are about 0.4 of each atom's shortest bond and so grow with it, are Cr ±0.26 μB. DFT often gives a metal weak moments that the real one lacks, so these may not be real.", "This is the lowest state found from 15 collinear starts. On the structure relaxed from parallel spins, rougher runs with fewer k-points give the states these energies in meV per Cr, by the share of Cr–Cr pairs that are opposed: this order (2/3 at 2.67 Å), −0.5; no moments, 0. With each relaxed and with the full k-points, this state lies 0.6 meV per Cr below the state without moments.", "Band gap (PBEsol): none, so it is a metal. The density of states at the Fermi level, averaged over about 0.1 eV, is 0.74 per eV per atom."]}, "run_times": {"this_calculation": ["PBEsol single point, 19 runs: from 4 s (8 atoms, 441 k-points, light settings) to 25 s (16 atoms, 294 k-points, spin-polarised, light settings) on 4 vCPUs, summing to 3.7 min.", "PBEsol single point, 2 runs (16 atoms, spin-polarised): 12 s (504 k-points) and 23 s (600 k-points) on 16 vCPUs (AMD EPYC).", "PBEsol relaxation, 3 runs (8 atoms, 507 k-points): from 9 s (6 steps) to 17 s (spin-polarised, 8 steps) on 4 vCPUs, summing to 39 s.", "PBEsol relaxation, 3 runs (16 atoms, spin-polarised): from 34 s to 37 s (both of those: 180 k-points, 9 steps) on 16 vCPUs, summing to 1.8 min.", "PBEsol single point with band energies (16 atoms, 600 k-points, bands at 242 k-points, spin-polarised): 28 s on 16 vCPUs (AMD EPYC).", "Together these used 62 vCPU-minutes."]}}